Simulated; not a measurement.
{"fragment": "CH3", "formula": "CH3", "covered_by": "(MeCp)*, 3 in the cell, or 1.7 a nm²", "abbreviations": {"MeCp": "methylcyclopentadienyl, C6H7"}, "face": "Rh(211)", "about": "Part of a network of reactions for the thermal atomic layer deposition of Rh on itself. The slab was cut from the crystal at rev-vdW-DF2's lattice (a = 3.811 Å), and is 8.4 Å thick, with its lowest 50% of atoms held. It has (111) terraces three atoms wide, between (100) steps. In rev-vdW-DF2's tests of this slab with Cl, CO and an adatom, a finer k-mesh than the energies' moved an energy of adsorption by up to 0.02 eV (1.3%), a wider cell (where the site was the same) by 0.006 eV (0.4%), and more held layers by 0.03 eV (1.7%), where the percentages are of those energies' mean size. The clean slab has no moment in rev-vdW-DF2, but r²SCAN+rVV10 has a magnetic state that is 2 meV an atom lower, which isn't used.", "method": "Plane-wave PAW DFT in our DFT code. rev-vdW-DF2 made the structures and vibrations, from starts that learned potentials proposed, and r²SCAN+rVV10, optB88-vdW and RPBE are single points on those structures. optB88-vdW is close kin to rev-vdW-DF2, so their agreement shows little. RPBE has no dispersion, so it binds large fragments too weakly, to the slab and to each other. A star marks what is adsorbed. Energies are electronic, with no zero-point energy unless they say so. PET-MAD ran with D3 dispersion. The slab is Rh120, with its lowest 60 atoms held, in a cell of 1.78 nm² by 25 Å, with a dipole correction. Its k-mesh is 2×2 shifted for structures and 2×2 shifted for energies, which are extrapolated from a Gaussian smearing of 0.2 eV. Each energy had a search for lower electronic states. rev-vdW-DF2's also tested for a magnet, and the other methods have spin only where it found one. In a bond or a structure the slab's atoms are marked (s) and the layer's (l), and z is from the slab's highest atom under the layer alone. Atoms count as bonded within 1.22 times the sum of their covalent radii plus 0.1 Å, and hollows of different stacking aren't told apart. Wavenumbers are with the slab held still, so by the reduced mass the stretch of a bond to one of its atoms is too low, by up to about half where that atom is much the lighter. The layer is held still too, so the stretch of a heavy atom's bond to one of its light atoms can be several times too low. The layer's copies are spectators, and whatever the equation names is added to them. Every structure has that same count, which stay whole on the slab but are arranged anew, and its energy is taken against the layer alone, as its own search arranged it, which needn't be the lowest way. What is added can squeeze the spectators into the rest of a small cell, which can cost more than on a wide face at this coverage. Only a metal atom that is added, bare or in a complex, may bond to spectators, and not if one of its ligands is their like. Any other bond to one counts as another species, and so as another step. Whether such a layer would form, or last at a process's temperature, isn't tested here.", "the_layer_alone_in_rev-vdW-DF2": {"copies_by_their_bonds": {"C to 1 Rh (×5)": 3}}, "known_errors": ["Against 9 binding energies of H, O and small molecules on Ru, Rh and Ir, derived from measurements, the mean absolute error was 0.33 eV (29% of the mean size) in rev-vdW-DF2, 0.49 (43%) in r²SCAN+rVV10, 0.33 (29%) in optB88-vdW and 0.29 (25%) in RPBE. In rev-vdW-DF2, all of them were too strong. RPBE's error is mostly that of NH₃ and two alkanes, which it binds too weakly or not at all. In rev-vdW-DF2, 7 differences between them of over 0.2 eV (0.61 on average) were 25% off, and 100% had the right sign. So rev-vdW-DF2 missed our pass mark (0.2 eV and 25%, with differences under 50% off and 85% right in sign). Trends between faces are barely tested. No measured case had a halogen, a precursor or a large ligand, or was on Mo or a compound.", "That check is of clean faces. Among spectators only two values were checked, water's binding among O on Ru and CO's barrier to burning among O on Rh (with 0.44 of a layer, against the measured 0.5), and the mean absolute error was 0.18 eV (20% of the mean size) in rev-vdW-DF2, 0.33 (37%) in r²SCAN+rVV10, 0.18 (21%) in optB88-vdW and 0.27 (30%) in RPBE. These are too few for a pass.", "A lower arrangement may exist. A fragment that is no step's reactant has seldom had such a start.", "Of 161 random states and tops on covered faces, a search twice as long from another seed found one lower by over 0.1 eV for 29 (18%), by 1.12 eV at most, and only a higher one for 25. It found one for 1 of the 2 that had none.", "In 14 random cases with no spin in the narrower cells, VASP's r²SCAN+rVV10 gave the saddles' heights over their two ends within 0.008 eV of this program's on average (1.0% of their mean size), and 0.04 eV at worst."], "search": "The learned potential PET-MAD relaxed 66 starts, and then 32 changes to the lowest. Some were set aside, as a spectator broke up (9 starts); it bonded to a spectator (1 start). Another learned potential relaxed the lowest again. DFT relaxed 4 of the proposed structures.", "reaction": "CH3(g) → CH3*", "its_energy_eV": {"covered": {"rev-vdW-DF2": -2.45, "r²SCAN+rVV10": -2.41, "optB88-vdW": -2.38, "RPBE": -2.01, "range": "0.44 eV, 19% of their mean size (0.07 eV without RPBE)", "signs": "agree"}, "clean": {"rev-vdW-DF2": -2.43, "r²SCAN+rVV10": -2.4, "optB88-vdW": -2.35, "RPBE": -1.88}}, "rise_from_the_clean_face_eV": {"rev-vdW-DF2": -0.02, "r²SCAN+rVV10": -0.01, "optB88-vdW": -0.04, "RPBE": -0.12, "range": "0.11 eV, of values near zero (0.03 eV without RPBE)", "signs": "too near zero to tell"}, "in_rev-vdW-DF2": {"bonded": "C to 2 Rh; H to 1 Rh", "bonded_on_the_clean_face": "C to 2 Rh; H to 1 Rh", "bonds_to_the_slab_Å": {"C1–Rh(s)": [2.11, 2.29], "H3–Rh(s)": [1.92]}, "own_bonds_Å": {"C1–H2": 1.1, "C1–H3": 1.16, "C1–H4": 1.1}, "bader_charge_e": -0.23, "bader_charges_e": {"C1": -0.26, "H2": 0.02, "H3": -0.01, "H4": 0.01}, "work_function_eV": {"the_layer_alone": 4.05, "with_it": 3.98}, "wavenumbers_cm-1": "104 207 237 420 594 651 1226 1255 1394 2404 2925 3000", "to_the_nearest_spectators_Å": ["H4–H(l) 2.30", "H4–H(l) 2.55", "H2–H(l) 5.20"], "structure_Å": "C1 0.00 0.00 1.70; H2 -0.70 -0.56 2.34; H3 -0.35 1.09 1.85; H4 1.02 -0.02 2.10; Rh(s) -0.51 1.40 -0.04; Rh(s) -0.02 -1.20 -0.03; H(l) 3.22 -0.53 1.62; H(l) 1.40 -2.47 2.70; H(l) -3.86 -4.68 2.48"}, "notes": ["Some of the clean face's values are from a cell of another width."], "run_times": ["a search for a fragment's layers with the learned potential PET-MAD (250 atoms): 10,582 s on 16 vCPUs (AMD EPYC).", "anneals by molecular dynamics, and relaxations with a learned potential, and not DFT (159 atoms): 96 s on one shared H100.", "relaxations with a learned potential, and not DFT, 2 runs (159 to 163 atoms): 2 s each on one shared H100.", "rev-vdW-DF2 relaxation of a slab in our DFT code, 8 runs (159 to 163 atoms): 344 to 1,196 s each on 16 vCPUs (AMD EPYC, Intel Xeon).", "rev-vdW-DF2 single point on a slab in our DFT code, with a search for lower electronic states, 4 runs (159 to 163 atoms): 113 to 1,134 s each on 16 vCPUs (AMD EPYC, Intel Xeon).", "a search for a fragment's poses with the learned potential PET-MAD (124 atoms): 188 s on 16 vCPUs (Intel Xeon).", "a search for a fragment's poses among spectators with the learned potential PET-MAD (163 atoms): 552 s on 16 vCPUs (Intel Xeon).", "r²SCAN+rVV10 single point on a slab in our DFT code, with a search for lower electronic states, 2 runs (159 to 163 atoms): 402 to 660 s each on 16 vCPUs (Intel Xeon).", "optB88-vdW single point on a slab in our DFT code, with a search for lower electronic states, 2 runs (159 to 163 atoms): 123 to 222 s each on 16 vCPUs (AMD EPYC, Intel Xeon).", "RPBE single point on a slab in our DFT code, with a search for lower electronic states, 2 runs (159 to 163 atoms): 86 to 156 s each on 16 vCPUs (AMD EPYC, Intel Xeon).", "rev-vdW-DF2 force constants of an adsorbate by finite differences in our DFT code (163 atoms): 1,474 s on 16 vCPUs (Intel Xeon)."]}